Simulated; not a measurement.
{"formula": "RhNb3(PO4)6", "space_group": "R3", "property": "Seebeck coefficient against doping and temperature", "of": {"carriers": "electrons"}, "method": {"name": "Boltzmann equation at a constant relaxation time, on r²SCAN's bands with spin–orbit coupling", "program": "The DFT code and BoltzTraP2 26.3.1", "known_error": "In our only tests with gaps over 1 eV in r²SCAN, on three oxides and TiCoSb, whose gaps reach 2.2 eV, it fell short of all 14 measured coefficients, typically by a third."}, "notes": ["BoltzTraP2 interpolated the bands from 21 k-points that symmetry leaves distinct, and misses further points near the edges by about 4 meV.", "Each mass is that of one parabolic band with as many electrons and the same conductivity or Seebeck coefficient.", "The values without an axis are for grains of all orientations side by side.", "While one sign of carrier conducts, the coefficient depends on how the relaxation time changes with energy, and not on its length. The second set of values has scattering in proportion to the density of states, which in doped crystals missed measurements by more, nearly always falling short, and sometimes had the wrong sign.", "Doping only moves the Fermi level in the static crystal's bands, which is crude at 10²¹ per cm³. Phonon drag and polarons are left out, and whether the crystal can be so doped or so heated isn't calculated.", "The remaining notes are on the crystal's structure and ground state.", "In our tests on compounds of Rh, Ir, Pd, Pt or Au with oxygen or a halogen, the gap in r²SCAN was typically 30 to 50% narrower than HSE06's, which may itself be too wide."], "caution": "Some of these results are doubtful; see the notes after them.", "structure": {"cell": {"a": 8.567, "c": 22.302}, "sites": [["Rh", "3a", 0, 0, 0.0021], ["Nb", "3a", 0, 0, 0.217], ["Nb", "3a", 0, 0, 0.4987], ["Nb", "3a", 0, 0, 0.7131], ["P", "9b", 0.0056, 0.2798, 0.1044], ["P", "9b", 0.0082, 0.7183, 0.6076], ["O", "9b", 0.001, 0.8131, 0.2661], ["O", "9b", 0.0073, 0.8185, 0.5504], ["O", "9b", 0.0586, 0.2168, 0.7595], ["O", "9b", 0.0746, 0.2202, 0.0524], ["O", "9b", 0.1466, 0.4786, 0.1162], ["O", "9b", 0.1588, 0.4743, 0.8293], ["O", "9b", 0.1774, 0.7163, 0.3271], ["O", "9b", 0.1909, 0.7384, 0.6143]], "relaxed_in": "r²SCAN", "starting_structure": "a guess, made by putting other elements into another crystal's structure, and relaxing or resizing it with learned potentials"}, "values": {"net_doping_per_cm3": [1e+18, 1e+19, 1e+20, 1e+21], "seebeck_coefficient_microvolt_per_K": {"300 K": [-720, -521, -323, -125], "600 K": [-769, -570, -372, -171], "900 K": [-797, -599, -400, -200]}, "seebeck_coefficient_with_scattering_by_density_of_states_microvolt_per_K": {"300 K": [-668, -470, -276, -104], "600 K": [-750, -551, -353, -158], "900 K": [-785, -587, -388, -190]}, "seebeck_coefficient_by_axis_microvolt_per_K": {"a": {"300 K": [-719, -521, -323, -125], "600 K": [-769, -571, -372, -172], "900 K": [-797, -598, -400, -200]}, "c": {"300 K": [-721, -522, -324, -124], "600 K": [-768, -569, -370, -170], "900 K": [-798, -600, -401, -202]}}, "conductivity_over_relaxation_time_1e18_per_ohm_m_s": {"300 K": [0.0036, 0.036, 0.35, 2.8], "600 K": [0.002, 0.02, 0.2, 1.7], "900 K": [0.0014, 0.014, 0.13, 1.2]}, "conductivity_over_relaxation_time_by_axis_1e18_per_ohm_m_s": {"a": {"300 K": [0.0036, 0.036, 0.35, 2.8], "600 K": [0.002, 0.02, 0.2, 1.7], "900 K": [0.0014, 0.014, 0.13, 1.2]}, "c": {"300 K": [0.0036, 0.036, 0.35, 2.8], "600 K": [0.002, 0.02, 0.2, 1.7], "900 K": [0.0014, 0.014, 0.13, 1.2]}}, "undoped_seebeck_coefficient_microvolt_per_K": {"900 K": -1112}, "undoped_seebeck_coefficient_with_scattering_by_density_of_states_microvolt_per_K": {"900 K": -1114}, "undoped_seebeck_coefficient_by_axis_microvolt_per_K": {"a": {"900 K": -1113}, "c": {"900 K": -1109}}, "undoped_conductivity_over_relaxation_time_1e18_per_ohm_m_s": {"900 K": 2.7e-05}, "undoped_conductivity_over_relaxation_time_by_axis_1e18_per_ohm_m_s": {"a": {"900 K": 2.7e-05}, "c": {"900 K": 2.7e-05}}, "undoped_carriers_of_each_sign_per_cm3": {"900 K": 2e+16}, "fermi_level_above_the_conduction_band_bottom_eV": {"300 K": [-0.17, -0.11, -0.05, 0.02], "600 K": [-0.39, -0.27, -0.15, -0.02], "900 K": [-0.62, -0.44, -0.26, -0.08]}, "conductivity_mass_in_electron_masses": {"300 K": [7.8, 7.8, 8.0, 10], "600 K": [14, 14, 14, 16], "900 K": [21, 21, 21, 23]}, "seebeck_mass_in_electron_masses": {"300 K": [5.8, 5.8, 5.7, 4.7], "600 K": [4.2, 4.2, 4.2, 3.7], "900 K": [3.5, 3.5, 3.5, 3.2]}, "highest_power_factor_over_relaxation_time_1e10_W_per_m_K2_s": {"300 K": 5.4, "600 K": 5.2, "900 K": 4.9}, "doping_at_that_power_factor_per_cm3": {"300 K": 4e+20, "600 K": 7e+20, "900 K": 1e+21}, "seebeck_coefficient_at_that_power_factor_microvolt_per_K": {"300 K": -198, "600 K": -198, "900 K": -200}, "gap_of_these_bands_eV": 1.88}, "ground_state": {"method": "r²SCAN", "program": "dft", "energy_above_hull_meV_per_atom": 0, "magnetic_order": "none"}, "notes_on_the_results": {"notes": ["The electrons are so heavy that they may hop rather than move in bands, which the calculation assumes.", "The bands have a gap of 1.88 eV, against a gap of 2.00 eV without spin–orbit coupling.", "Within 0.3 eV of their bottom, the conduction bands have minima at the zone-boundary point k = (0, 0.5, 1) (3 valleys), at the zone-boundary point k = (0, 0, 1.5) (one valley, 0.02 eV higher), at Γ (one valley, in one spin–orbit branch, 0.03 eV higher), at Γ (one valley, 0.05 eV higher) and further off at other points. Here k is in the reciprocal axes of the conventional cell. Valleys with a barrier of under 15 meV between them count as one. Where the coupling parts the spins, a valley that is named for a point may lie beside it.", "The undoped values hang on the gap, and the coefficient above all on the assumption that electrons and holes have the same relaxation time. At 900 K they hold only for a perfect crystal, since a real one's defects can outnumber so few carriers. At 900 K the coefficient can be tens of μV/K off, since the sums count no state over 18 kT from the Fermi level. At 300 and 600 K the gap is too wide for the sums to give them.", "The highest power factor is sought among the dopings of 10¹⁷ to 10²¹ per cm³ that give the coefficient the carriers' own sign, and leave the Fermi level within 0.5 eV of the gap. At 900 K it is still rising at one of those limits."]}, "run_times": {"this_property": ["r²SCAN+SOC single point with band energies, 2 runs (34 atoms, 25 k-points): 52 s (bands at 18 k-points) and 2.1 min (bands at 39 k-points) on 16 vCPUs (Intel Xeon).", "BoltzTraP2, band interpolation and Boltzmann transport (34 atoms, 28 bands, 21 irreducible k-points): 6 s on 4 vCPUs (AMD EPYC).", "BoltzTraP2, band interpolation and search for valleys (34 atoms, 28 bands, 21 irreducible k-points): 2 s on 4 vCPUs (AMD EPYC).", "Together these used 47 vCPU-minutes."]}}